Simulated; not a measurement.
{"formula": "In2O3", "space_group": "Ia-3", "property": "point defect", "of": {"defect": "Al on In's site", "site": ["In", "8a", 0, 0, 0]}, "method": {"name": "r²SCAN supercell at one k-point, searched from several starting structures in PBEsol, relaxed in VASP, given its energies by single points in our DFT code, corrected for its size, and set against HSE06's band edges, with VASP's changes of energy in a larger supercell of 160 atoms", "program": "VASP 6.6.1 for the supercells' structures, with our DFT code for their energies, our DFT code for the band edges and the permittivity, and pydefect 0.10.1 for the correction", "known_error": "This sort of defect wasn't checked systematically, but donors' levels deeper than 0.1 eV were 0.4 eV from measured ones on average, and anion vacancies' 0.6 eV, and localised holes were up to 0.8 eV too deep; formation energies were 0.5 eV off for Schottky and Frenkel pairs, nearly all in halides, and a like calculation of neutral oxygen vacancies was 0.8 eV off; those tests had no larger supercell. All those tests but the oxygen vacancies' had VASP's energies for the supercells, and not our DFT code's. The cells weren't relaxed again in our DFT code, which would usually change the energies only slightly. A capture's relaxation and emission peak are more sensitive to that."}, "notes": ["O₂ is taken as no richer than at 1000 K and 1 bar, and all else is at 0 K.", "The remaining notes are on the crystal's structure and ground state.", "The gap of an oxide of Zn, Cd, In or tetravalent Sn in r²SCAN is often half the real one."], "caution": "Some of these results are doubtful; see the notes after them.", "structure": {"cell": {"a": 10.158}, "sites": [["In", "8a", 0, 0, 0], ["In", "24d", 0.2839, 0, 0.25], ["O", "48e", 0.0954, 0.1402, 0.6321]], "relaxed_in": "r²SCAN", "starting_structure": "a measured one from the Crystallography Open Database"}, "values": {"host_band_gap_eV": 2.6, "stable_charges": [2, 1, 0], "transition_levels": [{"charges": "+2/+1", "above_valence_band_eV": null, "below_conduction_band_eV": null}, {"charges": "+1/0", "above_valence_band_eV": 0.54, "below_conduction_band_eV": 2.05, "kind": "hole localised at the defect"}], "formation_energy_with_fermi_level_at_valence_band_top_eV": {"+2": 0.04, "+1": 0.28, "0": 0.82}, "formation_energy_with_fermi_level_in_mid_gap_eV": 0.82, "growth_for_these_energies": {"favours_the_defect": "most", "chemical_potentials_from_elements_at_0_K_eV": {"Al": -3.67, "In": -0.03}, "in_equilibrium_with": ["solid Al₂O₃ from the Materials Project"]}, "unpaired_electrons": {"+2": 0, "+1": 1, "0": 0}, "capture_of_a_carrier": {"charge_before": 1, "captures": "electron", "zero_phonon_line_eV": 2.05, "relaxation_energy_eV": 0.8, "mean_phonon_energy_meV": 51, "huang_rhys_factor": 15.6, "classical_barrier_to_nonradiative_capture_eV": 0.49, "emission_peak_if_radiative_eV": 1.25, "emission_width_at_300_K_eV": 0.55}}, "ground_state": {"method": "r²SCAN", "program": "our DFT code", "energy_above_hull_meV_per_atom": 0, "magnetic_order": "none"}, "notes_on_the_results": {"notes": ["Charges from +2 to −2 were calculated, in a supercell of 80 atoms whose images lie 10.2 Å apart. There, at one mean-value k-point, away from Γ, VASP relaxed 41 defect structures with PBEsol, and then, with r²SCAN, the best at each charge that the defect held. A relaxation stops, often at its first step in the second functional, once it is predicted to gain under 4 meV more in the first or 8 meV in the second, and that gain is counted. One that runs out of steps may have up to 50 meV left. The size correction (after Kumagai and Oba) uses a static permittivity of 10.5. Each of two sites of In had its own search through the charges. The numbers here are for the site In1, on which the defect costs least in r²SCAN, to within 0.1 eV, in mid-gap.", "Aligned by the mean electrostatic potential, HSE06's valence-band top lies 0.72 eV below r²SCAN's, and its conduction-band bottom 0.21 eV above r²SCAN's, whose gap is 1.66 eV with the supercell's settings. Unless it is said below, a deep level stays put while those edges move, so its depth changes by that edge's shift.", "The formation energies and levels are from single points in our DFT code with r²SCAN, at the same k-point, on the structures that VASP relaxed: the perfect cell's and the defect's at charges of +2 and 0, and also as the trapped hole distorts it. The elements' energies are our DFT code's too, as the chemical potentials are. The structures, the spins, the orbitals that decide which states count, the changes in the larger supercell and the relaxation that follows a capture are VASP's. So are r²SCAN's own gap and band edges above, and the energy by which the perfect crystal traps a carrier, which therefore compares only roughly with the energies here. Any other structure's energy is VASP's, plus the two codes' difference at the nearest of those charges.", "With r²SCAN, VASP also relaxed the states that are stable or nearly so in a larger supercell, of 160 atoms whose images lie 14.4 Å apart, and corrected them likewise. That changed their energies by −0.09 eV at +2, −0.05 eV at +1 with the hole trapped and 0.00 eV at 0. The results include those changes, while the structures, the relaxation that follows a capture and any other state's energy are the first cell's. Counting from the valence-band top, the first cell alone gave (+2/+1) unsettled at 0.21 eV; (+1/0) at 0.49 eV.", "The level (+2/+1) isn't settled, since if the localised hole comes out too deep, it comes out too near the valence band. The crossing (+2/0) doesn't depend on that, and lies 0.39 eV above the valence-band top. At the level (+1/0) the hole is localised on a single O (one with 1 Al and 3 In neighbours). Its energy is taken from the orbital that it empties, in the distorted cell with that orbital filled, since r²SCAN would spread it out, and moves with the valence-band top from r²SCAN to HSE06.", "At a charge of 0, it has 6 O at 1.98 Å, where In had 6 O at 2.18 Å. At a charge of +2, it has 6 O at 1.84 to 2.04 Å, where In had 6 O at 2.18 Å, and one O atom has moved 1.2 Å off its site. At a charge of +1 the defect has the localised hole. 54% of its orbital is on one O, with 24% in all on two more O nearby. The first O's bond to Al, of 1.98 Å, hardly changes, and its 3 bonds to In, of 2.17 to 2.25 Å, lengthen by between 0.08 and 0.19 Å.", "At a charge of +1 the defect can capture an electron from the conduction-band bottom, which frees 2.05 eV. The atoms then move, by 2.1 amu^½ Å in mass-weighted distance, and give 0.80 eV to phonons, so the emission peaks at 1.25 eV. Of that relaxation, 0.24 eV is the correction for the cell's size, mostly for the ions' polarisation beyond it. The motion and its forces are only those within the cell. By the forces that set off that motion, the phonons' mean energy is 51 meV, and so the Huang–Rhys factor is 16. That makes the band 0.48 eV wide at half its height in the cold, and 0.55 eV at 300 K. The two states' parabolas cross 0.49 eV up, which is the classical barrier to capture without light. Any error in HSE06's gap passes into these energies. Stiff modes rule the phonons' mean energy, so the Huang–Rhys factor is a lower bound. In our tests in GaN, this method's emission peaks were 0.15 to 0.9 eV too low.", "The levels on the other site are only for information, and are from r²SCAN's energies in the first supercell, counted from HSE06's valence-band top. On In2 it costs 0.22 eV more in mid-gap, and has (+2/0) at 0.81 eV.", "By this method a hole also traps itself in the perfect crystal, by 0.34 eV, so no more than the rest of its depth binds it to the defect.", "These numbers aren't settled, and are only for information. Counted from the valence-band top, the runs put the level (+2/+1) at 0.24 eV.", "The charge +1 is stable by only 0.15 eV, which is within this method's error, so it may not be stable at all. An electron that might trap itself beside it wasn't sought. This Al has no valence electron left to give once the defect's charge is 0, so at +2 the further holes are on the host's atoms, some of which may have formed a new bond. Only the nearest neighbours are listed, so longer bonds may be left out. An element's sites are numbered in the order in which the structure lists them. HSE06 often makes so wide a gap too narrow, by a few tenths of an eV or, in the widest, by over 2 eV, so levels may lie further from one edge or both than is given, and one just inside the true gap may be missed. The edges' error also passes into the formation energies of charged states, and of those with a shallow or localised carrier."]}, "run_times": {"this_property": ["Our DFT code, r²SCAN single point, 5 runs: from 7 s (40 atoms, 3×3×3 k-mesh) to 21 s (80 atoms, 1 k-point) on 4 vCPUs, summing to 84 s.", "Our DFT code, HSE06 single point with band energies (40 atoms, 3×3×3 k-mesh, bands at 4 k-points): 1.7 min on 32 vCPUs (AMD EPYC).", "Our DFT code, r²SCAN single point with band energies, 2 runs (40 atoms, 32 k-points): 18 s (bands at 4 k-points) and 50 s (bands at 12 k-points) on 4 vCPUs.", "Our DFT code, r²SCAN DFPT Γ-point phonons, permittivity and Born charges with their ground state (40 atoms, 3×3×3 k-mesh, 3×3×3 k-mesh for the density and further k-points of its own for the field's response): 2.6 min on 16 vCPUs (AMD EPYC).", "pydefect, finite-size charge corrections, 54 runs: 1 to 4 s each on 4 vCPUs, summing to 2.0 min.", "Its runs, timed or not, include those on the perfect crystal, and any on an element, but not those behind its hull of competing phases."]}}